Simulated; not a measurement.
{"formula": "Ba6Sr8Ir", "space_group": "R-3", "property": "magnetic ground state among collinear orders", "method": {"name": "r²SCAN", "program": "dft", "known_error": "On metals with no moment on V to Ni or in an f shell in our tests, it told rightly whether a magnet has a net moment or is an antiferromagnet in 4 of 7, gave moments to 7 of 18 that have no magnetic order, and made weak magnets' moments several times too large. Its competing phases and elements may have used any of our builds. Put on one zero, their energies agreed within 0.13 meV per atom in nine of ten, but about one magnetic run in fifty ended in another state."}, "notes": ["The moments are spins alone, and a site's is that within a sphere whose radius is about 0.4 of its atom's shortest bond.", "A label such as Sr1 counts that element's sites, in the structure's order.", "The values with spin–orbit coupling rest on a further run, with no atom moved and the spins started along c. All the others leave it out.", "The polarisation is averaged over about 0.1 eV.", "r²SCAN can give a metal moments that are too large, or that the real one lacks, and can choose the wrong order."], "caution": "Some of these results are doubtful; see the notes after them.", "structure": {"cell": {"a": 11.7, "c": 21.673}, "sites": [["Ba", "18f", 0.0524, 0.2424, 0.4164], ["Sr", "6c", 0, 0, 0.2469], ["Sr", "18f", 0.0495, 0.2252, 0.9211], ["Ir", "3a", 0, 0, 0]], "relaxed_in": "r²SCAN", "starting_structure": "a calculated one from the Alexandria database"}, "values": {"magnetic_order": "ferromagnetic", "kind_of_order_is_decided_in_this_method": false, "net_moment_μB_per_formula_unit": 0.61, "magnetisation_T": 0.008, "site_moments_μB": {"Sr1": 0.08, "Ir": -0.05}, "spin_polarisation_at_fermi_level_percent": 6, "with_spin_orbit": {"net_spin_moment_μB_per_formula_unit": 0.63}, "without_it_on_the_same_k_points": {"net_spin_moment_μB_per_formula_unit": 0.63}, "list_of_orders": [{"order": "parallel spins", "energy_meV_per_magnetic_atom": 0}, {"order": "no moments", "energy_meV_per_magnetic_atom": 202}]}, "ground_state": {"method": "r²SCAN", "program": "dft", "energy_above_hull_meV_per_atom": 13}, "notes_on_the_results": {"notes": ["By their coarse meshes of k-points, the list's energies can be several meV off.", "The magnetic order is undecided, since no order with opposed spins was tried. The values are for parallel spins.", "This is the lowest state found from two collinear starts. The list's distances and energies, per Ir, are from rougher runs with fewer k-points, on the structure relaxed from parallel spins. With the two compared states relaxed and with the full k-points, the best other state lies 210 meV per Ir higher. Most of the moment lies outside the spheres of the atoms that count as magnetic, so these energies aren't couplings between those atoms' spins."]}}